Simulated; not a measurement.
{"formula": "Ba3MgSb2O9", "space_group": "P-3m1", "property": "refractive index and optical absorption", "method": {"name": "r²SCAN by independent particles, moved to HSE06's gap, without excitons, local fields, phonons or spin–orbit coupling", "program": "dft", "known_error": "In our tests on 54 crystals with direct gaps over 1.2 eV, it missed the refractive index measured below the gap by 3% on average, while Abbe numbers were about a quarter too high, and absorption near the edge was often only half the measured."}, "notes": ["If p, d or f levels of Sb form a band edge, spin–orbit coupling mixes them, which can brighten a weak or forbidden transition, though not one that parity forbids, and can shrink the spread between polarisations.", "The onsets share the error of HSE06's gap. In our tests on 31 oxides and halides of Zn, Cd, Ga, In, Ge, Sn or Sb, HSE06's gap was nearly always narrower than the measured one, by 0.55 eV on average.", "The remaining notes are on the crystal's structure and ground state.", "The gap in r²SCAN is typically 20 to 30% too narrow, by our tests."], "values": {"refractive_index_at_long_wavelengths": 1.98, "electronic_permittivity": 3.93, "refractive_index_at_589_nm": 2.04, "refractive_index_at_589_nm_by_polarisation": {"across c": 2.03, "along c": 2.05}, "birefringence_at_long_wavelengths": 0.015, "birefringence_at_589_nm": 0.023, "abbe_number": null, "onset_of_direct_absorption_at_1_per_μm_eV": 2.92, "onset_above_band_gap_eV": 0.49, "onset_of_direct_absorption_at_10_per_μm_eV": 4.67, "direct_absorption_at_589_nm_per_μm": 0, "efficiency_of_an_ideal_solar_cell_0.5_μm_thick_by_direct_absorption_percent": 6.4}, "structure": {"cell": {"a": 5.775, "c": 7.094}, "sites": [["Ba", "1a", 0, 0, 0], ["Ba", "2d", "1/3", "2/3", 0.3423], ["Mg", "1b", 0, 0, 0.5], ["Sb", "2d", "1/3", "2/3", 0.8265], ["O", "3e", 0.5, 0, 0], ["O", "6i", 0.1706, 0.8294, 0.6763]], "relaxed_in": "r²SCAN", "starting_structure": "a calculated one from the Open Quantum Materials Database"}, "ground_state": {"method": "r²SCAN", "program": "dft", "energy_above_hull_meV_per_atom": 7, "magnetic_order": "none"}, "notes_on_the_results": {"notes": ["Every transition is moved up by 0.91 eV, which makes the least direct gap 2.54 eV, as in HSE06. The band gap in HSE06 is 2.44 eV, and without phonons nothing is absorbed between the two.", "The transition across r²SCAN's least direct gap, at Γ, is weak: its Kane energy 2|p|²/m is 0.42 eV, as a mean over polarisations (0.63 across c and 0.00 along c). That is summed over the 2 transitions within about 0.03 eV of the lowest. The first transition at that point whose mean Kane energy is 1 eV or more lies 0.37 eV higher.", "Direct absorption that is under 1 per μm, but can still matter in a thick piece, begins at the least direct gap of 2.54 eV.", "Some polarisation reaches 1 per μm at 2.92 eV, and at 3.01 eV all of them do, a spread of 0.09 eV. By axis, it is first reached at 3.01 eV across c and 2.92 eV along c.", "Up to 10 eV, the mean ε₂, smoothed by 0.1 eV, has peaks of 0.89 at 4.8 eV and 5.6 at 9.2 eV.", "The mean index rises by 0.0615 from 656 to 486 nm, for an Abbe number of 16.8, which doesn't count, since the crystal absorbs at or near those wavelengths.", "Sunlight (AM1.5G) offers 7.0 mA/cm² above the band gap of 2.44 eV, of which a film 500 nm thick on a mirror, with no reflection at its front, absorbs 3.3 by direct transitions. With only the radiative loss of a perfect absorber with that gap, a film's efficiency would be 6.4%.", "The remaining notes are on the crystal's structure and ground state.", "The crystal lies 7 meV per atom above another structure of this formula, a measured one (COD 4000604) in space group P6_3/mmc."]}, "run_times": {"this_property": ["HSE06 single point with band energies (15 atoms, 4×4×4 k-mesh, bands at 1 k-point): 28 s on 16 vCPUs (AMD EPYC).", "r²SCAN single point with independent-particle optics (15 atoms, 100 k-points, 122 bands, k·p interpolation between the k-points): 40 s on 4 vCPUs (AMD EPYC).", "r²SCAN single point with independent-particle optics (15 atoms, 100 k-points, 1 k-point for the optics, 37 empty bands): 13 s on 4 vCPUs (AMD EPYC).", "Together these used 11 vCPU-minutes."]}}